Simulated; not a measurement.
{"formula": "Ca(BF4)F", "space_group": "C2/c", "property": "orbital make-up of the electronic states", "method": {"name": "r²SCAN, with Löwdin's projections of the states", "program": "our DFT code", "known_error": "In our tests on 61 crystals, our DFT code and VASP agreed within 0.05 eV on a centre and 1 point on a share nine times in ten, but another choice of orbitals often changes a share by 10 to 60% of itself, and typically moves a centre by 0.1 eV, or by 0.3 for an early metal's d and 0.7 for a metal's p."}, "notes": ["Our DFT code projects the states on free atoms' orbitals, made orthogonal by Löwdin's method, and our own script averages over energy, so counts and shares are approximate.", "A shell's centre is the mean energy of the middle 80% of its filled states, over all its element's atoms, and its marks are the means around their 10% and 90% points. Its count includes its share of the bonds, so a formally empty shell has one too.", "What a shell has below the lowest energy that is counted, as in the 2s bands of N, O and F, is left out, so its count can be short.", "Energies are from the valence-band top, and states are counted down to −12 eV. A shell may have gaps between its marks, so its centre is a mean and needn't be a level. Weight in a distant band can pull a mark far out, and the centre too.", "The shares of the highest filled and the lowest empty state are means over any states that are degenerate with them. Those within 0.3 eV can differ, since a flatter band nearby can outweigh that state.", "The empty d shell of Ca is projected on for the shares, and not for the counts.", "The d shell of Ca is wide enough to take in part of the neighbours' states, so its weight in the filled states can be too high.", "The remaining notes are on the crystal's structure and ground state.", "The gap of a halide in r²SCAN is typically 25 to 35% too narrow, by our tests."], "caution": "Some of these results are doubtful; see the notes after them.", "structure": {"cell": {"a": 8.116, "b": 7.538, "c": 7.987, "beta": 118.88}, "sites": [["Ca", "4c", 0.25, 0.25, 0], ["B", "4e", 0, 0.1432, 0.25], ["F", "4e", 0, 0.6657, 0.25], ["F", "8f", 0.0906, 0.249, 0.1761], ["F", "8f", 0.1332, 0.0354, 0.3967]], "relaxed_in": "r²SCAN", "starting_structure": "a calculated one from the Alexandria database"}, "values": {"filled_shells": {"B 2p": {"electrons_per_atom": 0.8, "centre_eV": -5.46, "lower_mark_eV": -5.6, "upper_mark_eV": -4.5}, "F 2p": {"electrons_per_atom": 5.6, "centre_eV": -2.58, "lower_mark_eV": -5.8, "upper_mark_eV": -0.2}}, "shares_within_0.3_eV_of_the_valence_band_top_percent": {"F 2p": 96, "Ca 3d": 3, "the rest": 1}, "shares_within_0.3_eV_of_the_conduction_band_bottom_percent": {"Ca 3d": 2, "F 2p": 1, "B 2p": 1, "the rest": 97}, "shares_of_the_highest_filled_state_percent": {"F 2p": 99, "the rest": 1}, "shares_of_the_lowest_empty_state_percent": {"Ca 3d": 2, "the rest": 98}}, "ground_state": {"method": "r²SCAN", "program": "our DFT code", "energy_above_hull_meV_per_atom": 74, "magnetic_order": "none"}, "notes_on_the_results": {"notes": ["The rest of the states lies in shells that aren't named, such as most elements' outer s, or in no orbital, as between the atoms. At the conduction-band bottom it is so large that the named shells are a poor description. Most metals' empty p shells aren't projected on, so their neighbours' counts and shares take in part of that weight."]}, "run_times": {"this_property": ["Our DFT code, r²SCAN single point with density of states, 2 runs (14 atoms, 5×5×5 k-mesh, 11×11×11 k-mesh for the density of states): 26 to 28 s each on 16 vCPUs (AMD EPYC).", "Of these, the runs added for the analysis of the shells (methods run: r²SCAN) used 6.9 vCPU-minutes.", "Of these, the runs added for the analysis of the band edges (methods run: r²SCAN) used 7.5 vCPU-minutes.", "A calculation may also rest on runs that weren't added for it."]}}